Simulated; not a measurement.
{"formula": "Sc6Al2N", "space_group": "Fm-3m", "property": "relaxed structure and formation energy", "method": {"name": "r²SCAN", "program": "dft", "known_error": "On alloys and other crystals with few anions or none in our tests, it missed measured formation enthalpies by 0.05 eV per atom and volumes by 1.5% on average. Its competing phases and elements may have used one too. Put on one zero, their energies agreed within 0.13 meV per atom in nine of ten, but about one magnetic run in fifty ended in another state."}, "notes": ["A learned potential took the relaxation's first steps, and DFT finished it. No distortion of lower symmetry was looked for, except any that an order of spins or orbitals brings, so the crystal may be unstable against one.", "The hull is built from a list of measured and predicted phases of these elements, in the same method. Most of those were relaxed by a learned potential and then loosely by DFT, which in a few left the potential's cell as it was.", "In our tests the cohesive energies of 22 transition metals missed by 0.4 eV per atom on average, and a compound carries its elements' errors in proportion.", "The states at the Fermi level are averaged over about 0.1 eV.", "The formation energy is relative to hcp Sc (ferromagnetic in r²SCAN, unlike the real metal; the moments lower it by about 40 meV per atom), fcc Al and N₂ molecules.", "Our list of phases has no other structure of this formula, so none was compared."], "caution": "Some of these results are doubtful; see the notes after them.", "values": {"formation_energy_eV_per_atom": -0.746, "energy_above_hull_meV_per_atom": 50, "cohesive_energy_eV_per_atom": 4.76, "band_gap_eV": 0.0, "states_at_fermi_level_per_eV_per_atom": 0.9, "unenhanced_sommerfeld_coefficient_mJ_per_K2_per_mol_of_atoms": 2.13, "density_g_per_cm3": 3.22, "volume_Å3_per_atom": 19.36, "magnetic_order": "ferromagnetic", "kind_of_order_is_decided_in_this_method": false, "net_moment_μB_per_formula_unit": 0.83, "dimensions_of_bonding": 3, "is_polar": false, "nearest_neighbours_Å": {"Sc–N": 2.18, "Sc–Al": 3.14}, "neighbours": {"Sc": "1 N at 2.18 Å, 8 Sc (4 at 3.08 and 4 at 3.19 Å) and 4 Al at 3.14 Å", "Al": "12 Sc at 3.14 Å [cuboctahedron]", "N": "6 Sc at 2.18 Å [NSc₆ octahedron]"}, "lowest_mixture_of_other_formulas": [{"formula": "Sc3AlN", "space_group": "Pm-3m", "share_of_atoms": 0.556, "formation_energy_eV_per_atom": -1.197, "structure_is_by_analogy": true}, {"formula": "Sc3Al", "space_group": "P6_3/mmc", "share_of_atoms": 0.444, "formation_energy_eV_per_atom": -0.295, "structure_is_from": "the Materials Project"}], "energy_above_that_mixture_meV_per_atom": 50}, "structure": {"cell": {"a": 8.867}, "sites": [["Sc", "24e", 0.2454, 0, 0], ["Al", "8c", 0.25, 0.25, 0.25], ["N", "4a", 0, 0, 0]], "relaxed_in": "r²SCAN", "before_relaxation": {"source": "a calculated one from the Alexandria database", "space_group": "Fm-3m", "cell": {"a": 8.883}, "sites": [["Sc", "24e", 0.2454, 0, 0], ["Al", "8c", 0.25, 0.25, 0.25], ["N", "4a", 0, 0, 0]]}}, "notes_on_the_results": {"notes": ["The magnetic order is undecided, since the lowest states are too close to rank with confidence. DFT often gives a metal weak moments that the real one lacks, so this one's may not be real."]}, "run_times": {"relaxation_and_ground_state": ["The learned potential PET-MAD, first guess at the structure, which DFT may not use (9 atoms): 10 s on 4 vCPUs (Intel Xeon).", "r²SCAN single point, 10 runs: from 4 s (9 atoms, 6×6×6 k-mesh, light settings) to 22 s (9 atoms, 6×6×6 k-mesh, spin-polarised, light settings) on 4 vCPUs (AMD EPYC), summing to 1.7 min.", "r²SCAN single point (18 atoms, 108 k-points, spin-polarised, light settings): 9 s on 16 vCPUs (AMD EPYC).", "r²SCAN relaxation (9 atoms, 6×6×6 k-mesh, spin-polarised, 4 steps): 7 s on 16 vCPUs (AMD EPYC).", "r²SCAN single point with band energies (9 atoms, 8×8×8 k-mesh, bands at 68 k-points, spin-polarised): 7 s on 16 vCPUs (AMD EPYC).", "Together these used 14 vCPU-minutes."]}}